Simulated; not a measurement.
{"formula": "C24H20BCs", "space_group": "I-42m", "property": "lattice thermal conductivity", "of": {"temperature_K": 600}, "method": {"name": "the phonons' Boltzmann equation with three-phonon, four-phonon and isotope scattering, and wave-like tunnelling between branches, on forces from r²SCAN+rVV10", "program": "The DFT code, phono3py 4.13 and FourPhonon 1.3, with our own scripts for the force constants", "known_error": "In our tests near 300 K, some in PBEsol, crystals that were too anharmonic for this method or had imaginary modes came out at 0.3 to 4 times the measured value."}, "notes": ["An element's sites are numbered in the order in which the structure lists them.", "Wavevectors q are in the reciprocal axes of the conventional cell.", "The remaining notes are on the crystal's structure and ground state.", "The gap in r²SCAN+rVV10 is typically 20 to 30% too narrow, by our tests."], "caution": "Some of these results are doubtful; see the notes after them.", "values": {"conductivity_W_per_m_K": null}, "structure": {"cell": {"a": 11.036, "c": 8.295}, "sites": [["Cs", "2a", 0, 0, 0], ["B", "2b", 0, 0, 0.5], ["C", "8i", 0.0829, 0.0829, 0.3785], ["C", "8i", 0.2116, 0.2116, 0.1347], ["C", "16j", 0.0408, 0.1933, 0.3154], ["C", "16j", 0.1032, 0.2568, 0.1963], ["H", "8i", 0.2408, 0.2408, 0.5393], ["H", "16j", 0.0447, 0.2295, 0.6418], ["H", "16j", 0.0662, 0.341, 0.1496]], "relaxed_in": "r²SCAN+rVV10", "starting_structure": "a measured one from the Crystallography Open Database"}, "ground_state": {"method": "r²SCAN+rVV10", "program": "dft", "energy_above_hull_meV_per_atom": 133, "magnetic_order": "none"}, "notes_on_the_results": {"notes": ["The conductivity isn't settled, since the calculation gives its phonons a mean width of 20.9% of their frequencies, counting none as over 100%, which is too wide for the method, whose limit is 8%. That width may be the method's error, since the crystal has stiff bonds, with phonons up to 3164 cm⁻¹, and where such bonds swing, as in a molecular ion, this method can overstate four-phonon scattering. Without four-phonon scattering, whose calculated rates are unsure once they are so high, the mean width would be 3.1%. The fitted force constants give no imaginary phonon.", "Much of the heat would pass by tunnelling between modes, which this method overestimates in a crystal of weakly bound layers, chains or molecules. The solution itself came to 1.99 W/(m K), as a mean over directions. That and the figures below may be far off, and count as no values. In our tests, crystals that were too anharmonic mostly came out at 0.4 to 0.9 times their measured conductivities, but CuI at 4 times. The force constants were fitted to the forces in 36 randomly displaced supercells, with Born charges found by perturbation theory with r²SCAN.", "By direction, the solution came to 2.23 W/(m K) in the plane of a and b, and 1.50 along c. The lowest isn't settled, since much of it is tunnelling between modes, which this method overestimates across weakly bound layers or chains. The middle principal value, 2.23, may be too high, since 96% of it is tunnelling between modes, which this method overestimates across weakly bound chains or molecules.", "The heat capacity is 2.27 MJ/(m³ K). In displacements as large as classical thermal motion's, the cubic forces are 17% of the harmonic ones. The strongest bonds set that figure, which says little of a loosely held atom. Over all the modes, most of which carry little heat, the phonons' widths are on average 20.9% of their frequencies, and would be 3.1% without four-phonon scattering. Four-phonon collisions make 19% of the scattering of those that carry the heat.", "Half of the heat is carried by phonons below 31 cm⁻¹, and nine tenths below 97, in a spectrum that reaches 3164 and whose widest gap runs from 1603 to 3125. Half is carried by free paths of over 3.5 nm, in modes that hold 0.56% of the heat capacity. Half is carried by phonons that are faster than 1.8 km/s, and half by those that live longer than 1.7 ps. These medians follow whichever modes still carry the heat, so more scattering can raise them.", "By frequency, in steps of 20 cm⁻¹ from zero, the shares of the heat are 11, 56, 12, 2, 13 and 2%, with 4% above 120. By branch, counted from the lowest at each wavevector, the first 6 carry 19, 14, 35, 2, 8 and 3%, and the other 132 together 19%.", "These are the 8 modes with the largest shares of the heat on this mesh of 90 wavevectors, each with its number of equivalent wavevectors, its frequency, speed and lifetime, and their joint share: branch 3 at q = (0, 0, 1/5), ×2, 30 cm⁻¹, 3.6 km/s, 4.0 ps, 11.2%; branch 3 at q = (1/3, 0, 0), ×4, 29 cm⁻¹, 2.4 km/s, 2.7 ps, 8.8%; branch 3 at q = (1/3, 0, 1/5), ×8, 35 cm⁻¹, 2.2 km/s, 1.9 ps, 8.0%; branch 2 at q = (1/3, 0, 1/5), ×8, 26 cm⁻¹, 1.6 km/s, 3.0 ps, 7.0%; branch 1 at q = (1/3, 0, 0), ×4, 12 cm⁻¹, 1.3 km/s, 7.0 ps, 6.5%; branch 3 at q = (2/3, 1/3, 1/5), ×8, 37 cm⁻¹, 2.2 km/s, 1.6 ps, 5.5%; branch 5 at q = (1/3, 1/3, 2/5), ×8, 59 cm⁻¹, 2.5 km/s, 0.94 ps, 4.2%; branch 5 at q = (2/3, 1/3, 2/5), ×8, 59 cm⁻¹, 2.4 km/s, 0.85 ps, 3.1%. The modes nearest Γ also stand for the longer waves that the mesh misses, so their shares, and those of the lowest frequencies, depend on the mesh. The four-phonon rates are sampled at random, so the lifetime and share of a mode that is scattered mostly that way can be far off.", "It would be 5% higher without four-phonon scattering, the same with one isotope of each element, and the same by relaxation times, which treat every collision as resisting the flow. Tunnelling between modes gives 93% of it, or 1.9 W/(m K), which is left out of the shares of the heat above. In grains of 100 nm, whose walls scatter every phonon, it is 1.98 W/(m K), or 99% as much. That includes 1.9 W/(m K) of tunnelling, which was calculated again with the walls' scattering added to the modes' widths. Of the heat in those grains, tunnelling aside, half is carried below 32 cm⁻¹ and nine tenths below 98, and the lowest three branches carry 67%. Tunnelling isn't calculated again for the mean values without four-phonon scattering and with one isotope of each element, but is held at 1.9 W/(m K).", "By the fitted force constants, the lowest optical mode at Γ is 59 cm⁻¹, moving the atoms mostly perpendicular to c, with 52% of its kinetic energy on C (23% on C4 and 14% on C2) and 43% on Cs; and the lowest mode of the waves that double the cell, at q = (1/2, 1/2, 0), is 20 cm⁻¹, moving the atoms mostly along c, with 62% of its kinetic energy on C (21% on C3 and 21% on C4) and 31% on Cs. Under 40 cm⁻¹ the fit can be off by tens of cm⁻¹, and can hide a weak instability. A mode can be low because its atoms are heavy, so these shares needn't show which atom is held most loosely.", "At 600 K its phonons are strongly damped. Heat then also shifts their frequencies, which is left out, and can change the value by a third or more. The widths and the four-phonon share may be too high, and the conductivity too low, since the crystal has stiff bonds, with phonons up to 3164 cm⁻¹, and where such bonds swing, as in a molecular ion, this method can overstate four-phonon scattering. Hydrogen's zero-point motion is large, and its effect on the force constants is left out. In our test, r²SCAN gave LiH 1.5 times its measured conductivity, and NaH 3 times a pressed pellet's.", "In its harmonic spectrum, by frozen waves, a mode at Γ or on the zone's boundary is too soft, beside the calculation's noise, to be sure of its frequency or that it's real.", "The remaining notes are on the crystal's structure and ground state.", "Its volume ends 6% smaller than in the measured structure from which it began. The calculation leaves out thermal and zero-point expansion."]}, "run_times": {"this_property": ["Drawing of randomly displaced supercells: 4 s on 4 vCPUs (AMD EPYC).", "r²SCAN+rVV10 single point, 40 runs: from 10 s (138 atoms, 4 k-points) to 41 s (230 atoms, 9 k-points) on 16 vCPUs (AMD EPYC), summing to 13 min.", "r²SCAN DFPT permittivity and Born charges with their ground state (46 atoms, 3×3×3 k-mesh, further k-points of its own for the field's response): 17 s on 16 vCPUs (AMD EPYC).", "phono3py and FourPhonon, phonon Boltzmann transport with three-phonon scattering and randomly sampled four-phonon processes, after a fit of force constants to given forces (46 atoms, 90 three-phonon q-points): 5.1 min on 16 vCPUs (AMD EPYC).", "Together these used 4.9 vCPU-hours."]}}